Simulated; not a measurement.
{"formula": "Hf3S4", "space_group": "Cmmm", "property": "band gap", "method": {"name": "HSE06, without phonons or spin–orbit coupling", "program": "dft", "known_error": "In our tests HSE06 closed several narrow gaps, of up to 0.3 eV, and an optical one of 0.75 eV. A zero can also be false where the real crystal has a lower symmetry."}, "notes": ["The calculation keeps the crystal's symmetry, so it could miss a gap that needs orbitals or charges to order, or atoms to pair."], "values": {"band_gap_eV": 0.0}, "structure": {"cell": {"a": 7.283, "b": 10.06, "c": 3.613}, "sites": [["Hf", "2a", 0, 0, 0], ["Hf", "4f", 0.25, 0.25, 0.5], ["S", "4h", 0.2529, 0, 0.5], ["S", "4i", 0, 0.2605, 0]], "relaxed_in": "r²SCAN", "starting_structure": "a guess, made by putting other elements into another crystal's structure, and relaxing or resizing it with learned potentials"}, "ground_state": {"method": "r²SCAN", "program": "dft", "energy_above_hull_meV_per_atom": 99, "band_gap_eV": 0.0, "band_gap_with_spin_orbit_eV": 0.0, "magnetic_order": "none"}, "run_times": {"this_property": ["HSE06 single point with band energies (7 atoms, 128 k-points, bands at 8 k-points): 2.5 min on 16 vCPUs (AMD EPYC)."]}}